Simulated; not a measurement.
{"formula": "Y2Pd4P3", "space_group": "I-4m2", "property": "electric field gradients and quadrupole couplings", "method": {"name": "r²SCAN", "program": "dft", "known_error": "In our tests on 74 crystals, 83 quadrupole couplings of various elements lay typically 10% from the measured ones, and within 25% four times in five, though small ones can be far off."}, "notes": ["The gradients are for atoms at rest. Vzz is the tensor's principal value of largest size. A site's number counts its element's sites in the structure's order."], "caution": "Some of these results are doubtful; see the notes after them.", "structure": {"cell": {"a": 4.081, "c": 19.013}, "sites": [["Y", "4e", 0, 0, 0.1279], ["Pd", "4e", 0, 0, 0.3026], ["Pd", "4f", 0, 0.5, 0.0016], ["P", "2c", 0, 0.5, 0.25], ["P", "4e", 0, 0, 0.4245]], "relaxed_in": "r²SCAN", "starting_structure": "a calculated one, made by putting other elements into a structure from the Materials Project or the Crystallography Open Database and relaxing it with the learned potential PET-OMat"}, "values": {"sites": {"Y": {"Vzz_1e21_V_per_m2": 1.61, "asymmetry": 0.48}, "Pd1": {"Vzz_1e21_V_per_m2": null}, "Pd2": {"Vzz_1e21_V_per_m2": null}, "P1": {"Vzz_1e21_V_per_m2": 3.31, "asymmetry": 0.0, "Vzz_axis": "along c"}, "P2": {"Vzz_1e21_V_per_m2": 2.45, "asymmetry": 0.71, "Vzz_axis": "along c (towards a neighbouring Pd)"}}}, "ground_state": {"method": "r²SCAN", "program": "dft", "energy_above_hull_meV_per_atom": 12, "magnetic_order": "none"}, "notes_on_the_results": {"notes": ["In 10²¹ V/m², Vzz comes out as +11.9 (asymmetry 0.79) at Pd1 and +3.51 (asymmetry 0.46) at Pd2. That isn't given as a value, since it's what is left of large parts that cancel, on which our codes have disagreed.", "By Löwdin's projections, P1's p orbital along the axis of Vzz holds 1.24 electrons, and the two across it 1.35 each on average; P2's p orbital along the axis of Vzz holds 1.19 electrons, and the two across it 1.31 each on average. These counts move charge from anions to cations, so they compare only between sites with like neighbours, and to about 0.03 electron. In our tests an imbalance of under 0.2 electron followed the gradient poorly.", "At Y, a coarser mesh of k-points may change the gradient by up to a quarter, or by 0.04 × 10²¹ V/m² where it is small."]}, "run_times": {"this_property": ["r²SCAN single point with electric field gradients (9 atoms, 2,352 k-points): 12 s on 16 vCPUs (AMD EPYC).", "r²SCAN single point with electric field gradients (9 atoms, 1,152 k-points): 37 s on 4 vCPUs (AMD EPYC).", "r²SCAN single point (9 atoms, 576 k-points): 22 s on 4 vCPUs (AMD EPYC).", "Together these used 7.1 vCPU-minutes."]}}